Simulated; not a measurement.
{"formula": "EuWO4", "space_group": "I4_1/a", "property": "relaxed structure and ground state", "method": {"name": "r²SCANh", "program": "our DFT code", "in_general": "The crystal is relaxed with density functional theory in our DFT code, a plane-wave PAW code, using r²SCANh, a hybrid of r²SCAN with a tenth of exact exchange, with spin. DFT starts from a learned potential's guess (PET-MAD or PET-OMat) where that lies near the starting structure, and from the starting structure too where the guess goes far. A few collinear magnetic orders are tried wherever a moment survives, and the relaxation keeps the starting symmetry unless such an order lowers it. All this is at 0 K, for perfectly ordered crystals, without zero-point energy, spin–orbit coupling, a Hubbard U or long-range dispersion forces. Here r²SCAN relaxes each crystal first and searches its magnetic orders. r²SCANh then relaxes it again on a coarser k-mesh, and its energy is corrected to the usual mesh by the change that r²SCAN shows between the two. That leaves an error of about 2 meV per atom in an insulator, and up to 20 in a metal. Where both functionals give a crystal no moments and a gap of over 0.15 eV, and r²SCAN shows that the coarser mesh displaces its structure, that is corrected in the same way.", "caveats": ["With divalent europium a hybrid's gap can depend on the code. In HSE06, on the same structures of 18 such crystals, VASP's gap was 6 to about 75% narrower than that of our DFT code, with a median of 13%. The difference was mostly about 0.2 eV, so it matters most in narrow gaps. Our DFT code is probably nearer to HSE06's own result, since its all-electron and PAW gaps agreed within 3% in three such crystals, though no independent code has confirmed that."]}, "notes": ["Eu's 4f electrons are in the valence. Functionals often place such levels poorly, and we haven't tested r²SCANh on them."], "structure": {"origin_choice": 2, "cell": {"a": 5.4, "c": 11.842}, "sites": [["Eu", "4a", 0, 0.25, 0.125], ["W", "4b", 0, 0.25, 0.625], ["O", "16f", 0.1429, 0.0139, 0.7078]], "relaxed_in": "r²SCANh", "starting_structure": "a calculated one from the Open Quantum Materials Database", "before_relaxation": {"space_group": "I4_1/a", "origin_choice": 2, "cell": {"a": 5.283, "c": 11.446}, "sites": [["Eu", "4a", 0, 0.25, 0.125], ["W", "4b", 0, 0.25, 0.625], ["O", "16f", 0.154, 0.0097, 0.7117]]}}, "values": {"volume_Å3_per_atom": 14.39, "density_g_per_cm3": 7.69, "formation_energy_eV_per_atom": -2.837, "band_gap_eV": 1.21, "least_direct_gap_eV": 1.21, "magnetic_order": "ferromagnetic", "net_spin_moment_μB_per_formula_unit": 7.0, "largest_atomic_spin_moment_μB": 6.76}, "notes_on_the_results": {"notes": ["Relaxed EuWO₄: space group I4_1/a, 12 atoms in the primitive cell, 14.39 Å³ per atom, 7.69 g/cm³", "Neighbours: Eu has 8 O (4 at 2.56 and 4 at 2.59 Å) [EuO₈ triangular dodecahedron]. W has 4 O at 1.78 Å [WO₄ tetrahedron]. O has 1 W at 1.78 Å and 2 Eu at 2.56 and 2.59 Å. The shortest Eu–W distance is 3.82 Å.", "Formation energy: −2.837 eV per atom, from distorted bcc Eu (space group Cmme, antiferromagnetic in the lowest state that our search found in r²SCANh), bcc W (space group Im-3m) and O₂ molecules.", "Magnetism: ferromagnetic, with a net moment of 7.00 μB per formula unit (μ₀M = 0.945 T). The moments within atomic spheres, whose radii are about 0.4 of each atom's shortest bond and so grow with it, are Eu 6.76 μB. r²SCAN searched the magnetic orders from six collinear starts, and its best with opposed spins was then relaxed in r²SCANh too. In r²SCANh that lies 1.1 meV per Eu above parallel spins. In r²SCAN itself, the best order with opposed spins lies 4.7 meV per Eu above parallel spins.", "r²SCAN had relaxed the crystal to 14.15 Å³ per atom.", "Band gap (r²SCANh): 1.21 eV, direct, at Γ. Both edges belong to the majority spin. The valence bands are as high at the zone-boundary point k = (0.5, 0.5, 0), to within 0.01 eV. On this structure r²SCAN's gap is 0.36 eV, and direct. Here k is in the reciprocal axes of the conventional cell."]}, "run_times": {"this_calculation": ["The learned potential PET-OMat, first guess at the structure, which DFT may not use (12 atoms): 13 s on 4 vCPUs (AMD EPYC).", "Our DFT code, r²SCAN single point, 7 runs (12 atoms, spin-polarised): from 13 s (75 k-points, light settings) to 52 s (245 k-points) on 4 vCPUs, summing to 3.4 min.", "Our DFT code, r²SCAN single point, 8 runs (spin-polarised): from 14 s (24 atoms, 64 k-points, light settings) to 42 s (24 atoms, 120 k-points) on 16 vCPUs, summing to 3.3 min.", "Our DFT code, r²SCAN relaxation (12 atoms, 128 k-points, spin-polarised, 6 steps): 29 s on 16 vCPUs (AMD EPYC).", "Our DFT code, r²SCANh single point, 5 runs (spin-polarised): from 41 s (12 atoms, 4×4×4 k-mesh) to 13 min (24 atoms, 32 k-points) on 16 vCPUs, summing to 23 min.", "Our DFT code, PBEsol+U single point, 2 runs (spin-polarised): 7 s (12 atoms, 16 k-points) and 16 s (24 atoms, 8 k-points) on 4 vCPUs (Intel Xeon).", "Our DFT code, r²SCANh relaxation, 2 runs (spin-polarised): 2.5 min (12 atoms, 4×4×4 k-mesh, 4 steps) and 19 min (24 atoms, 32 k-points, 5 steps) on 16 vCPUs (AMD EPYC).", "Our DFT code, r²SCAN single point with band energies, 2 runs (12 atoms, 245 k-points, spin-polarised): 9 s (bands at 18 k-points) and 30 s (bands at 98 k-points) on 16 vCPUs.", "Our DFT code, r²SCANh single point with band energies (12 atoms, 4×4×4 k-mesh, bands at 2 k-points, spin-polarised): 69 s on 16 vCPUs (AMD EPYC).", "Together these used 14 vCPU-hours."]}}